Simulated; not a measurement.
{"series": "Scattering at OsAl(110), with adsorbed oxygen", "what_changes": "its amount", "about": "These values are gathered from the members' own records, and the series may have further members that aren't given here. A pair of members is compared in the methods that have both. The methods disagree on it if two put it in opposite orders, each by more than any stated margin, and it's otherwise too close to tell if one is within that margin. Signs are counted likewise. A percentage is null where the mean size is within the margin. Agreement between methods doesn't show that they're right.", "quantities": [{"quantity": "drift_lost", "methods_and_checks": ["Plane-wave PAW DFT in the DFT code gave the probabilities with which the face reflects each Bloch state at the Fermi level of a half-infinite crystal into each other one. Boltzmann's equation then gave what that costs a current along the face, with the crystal's own band velocities and one mean free path for all states. Nothing is fitted. Structures were relaxed in r²SCAN (with rVV10 under a sheet), in cells about 1 nm wide, but for steps and ordered layers. A learned potential first relaxed any defects and roughness, and annealed or melted any cover that was laid at random, which may have ordered. All methods share those structures. Faces and their endings were chosen by their geometry, and not by their energies. drift_lost is 0 for a face that keeps every electron's velocity along it, and 1 for a diffuse one, and it passes 1 where electrons are turned back. One minus it is the specularity that gives a thick film the same resistivity under Fuchs' boundary condition on this crystal's own Fermi surface. That isn't the one that the free-electron formula would fit, nor the share that keeps its wavevector. The added resistivity times the thickness is for one such face on a film that is much thicker than the mean free path, and doesn't depend on that path. Both are means over the current's directions in the face, unless one is named. A point defect's cross-section is the rise in drift_lost over the flat bare face's, times the area for each defect. The atoms are frozen. Left out are roughness on scales beyond the cell, any conduction by surface states or by a covering layer itself, collisions while an electron lingers at the face, and a thin film's own quantised bands. This method missed its lab check. The main method differed from 14 measured rises in resistivity of thin single-crystal films, of 6 elemental metals, by a factor of 1.8 on average (all too low), with a guessed roughness or cover and the other face diffuse. In the one magnet it was over fourfold too low. It differed from 12 measured effects of covering or roughening a face by a factor of 2.0 on average, and on differences between one metal's covers did hardly better than predicting none. Nearly all of those measurements are from one laboratory. No compound has a firm check. Earlier calculations of scattering at faces missed too. For adsorbates in eight small cells, a cutoff of 570 eV, a thicker slab and a denser self-consistent mesh each moved drift_lost by at most 1.5%, four times the summed k-points by at most 3% (but one bare face's by 7%), and a deeper and finer relaxation by at most 6%. Cells 1.5 times as wide moved it by at most 3% for four rough faces and by +13% for an oxidised one, and raised four lone adsorbates' cross-sections by 0 to 23%. A smearing of 0.2 eV can itself change a face's reflections. Quantum wave packets, in tight-binding models fitted to DFT, were run on wide unrelaxed films 4 to 10 nm thick, with a lifetime of 15 fs. Their rise over the bulk's resistivity was the following multiple of this model's for the same finite film: 1.07 to 1.4 for rough Cu(111) and Cu(100), 1.4 to 1.6 for rough Rh(111), 1.6 to 2.4 for rough Mo(100), 0.8 to 0.9 for flat Cu(111), 1.2 to 1.3 for flat Rh(111), and 1.6 to 1.9 for flat Mo(100). On flat Cu(100) they gave a rise of 2 to 4%, where this model gives under 0.5%."], "members": [{"member": "flat and bare", "note": "In this cell the flat bare face is reconstructed, with its outermost atoms 0.16 Å rms off the crystal's period. It may differ in another cell or when warm.", "r²SCAN": 0.579, "PBEsol": 0.578, "LAK": 0.556, "PBEsol+SOC": 0.474}, {"member": "one adsorbed O in the cell", "note": "It has one in each 102 Å². In this cell the flat bare face is reconstructed, with its outermost atoms 0.16 Å rms off the crystal's period. It may differ in another cell or when warm.", "r²SCAN": 0.681, "PBEsol": 0.696, "LAK": 0.67, "PBEsol+SOC": 0.639}, {"member": "about 8 O atoms on each nm², laid at random and annealed", "note": "In this cell the flat bare face is reconstructed, with its outermost atoms 0.16 Å rms off the crystal's period. It may differ in another cell or when warm. Its two samples' drift_lost differs by 0.09.", "r²SCAN": 0.659, "PBEsol": 0.677, "LAK": 0.654, "PBEsol+SOC": 0.63}, {"member": "about 16 O atoms on each nm², laid at random and annealed", "note": "In this cell the flat bare face is reconstructed, with its outermost atoms 0.16 Å rms off the crystal's period. It may differ in another cell or when warm.", "r²SCAN": 0.718, "PBEsol": 0.735, "LAK": 0.71, "PBEsol+SOC": 0.685}], "agreement": {"margin": 0.02, "all methods": {"on_each_member's_sign": {"agree": 4, "disagree": 0}, "on_each_pair's_order": {"agree": 5, "disagree": 0, "too_close_to_tell": 1}}, "PBEsol against r²SCAN": {"on_each_member's_sign": {"agree": 4, "disagree": 0}, "on_each_pair's_order": {"agree": 5, "disagree": 0, "too_close_to_tell": 1}, "mean_difference": 0.0122, "mean_absolute_difference_as_percent_of_the_mean_size": 1.9, "mean_absolute_difference_in_changes_between_members_as_percent_of_their_mean_size": 13.4}, "LAK against r²SCAN": {"on_each_member's_sign": {"agree": 4, "disagree": 0}, "on_each_pair's_order": {"agree": 5, "disagree": 0, "too_close_to_tell": 1}, "mean_difference": -0.0117, "mean_absolute_difference_as_percent_of_the_mean_size": 1.8, "mean_absolute_difference_in_changes_between_members_as_percent_of_their_mean_size": 13.0}, "PBEsol+SOC against r²SCAN": {"on_each_member's_sign": {"agree": 4, "disagree": 0}, "on_each_pair's_order": {"agree": 5, "disagree": 0, "too_close_to_tell": 1}, "mean_difference": -0.0522, "mean_absolute_difference_as_percent_of_the_mean_size": 7.9, "mean_absolute_difference_in_changes_between_members_as_percent_of_their_mean_size": 54.0}}}]}